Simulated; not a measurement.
{"formula": "SrAtF", "space_group": "P4/nmm", "property": "refractive index and optical absorption", "method": {"name": "r²SCAN+rVV10 by independent particles, moved to HSE06's gap, without excitons, local fields, phonons or spin–orbit coupling", "program": "dft", "known_error": "In our tests on 54 crystals with direct gaps over 1.2 eV, it missed the refractive index measured below the gap by 3% on average, while Abbe numbers were about a quarter too high, and absorption near the edge was often only half the measured."}, "notes": ["Local fields would lower the index and the absorption most for light polarised perpendicular to its layers. In our tests on four layered semiconductors, that index less the one within the layers was 0.2 to 0.6 too high, so a large birefringence may be half the real one, and a small one many times too small or of the wrong sign. If p, d or f levels of At form a band edge, spin–orbit coupling mixes them, which can shrink the spread between polarisations.", "The onsets rest on HSE06's gap, which is too narrow in such halides, and leave out excitons, which lower a real edge and so take back part of that error. In our tests on five, that gap lay from 1.5 eV under the measured edge of absorption to 0.3 above it.", "The remaining notes are on the crystal's structure and ground state.", "Nearly all the compounds of At from which the hull is built are copies of like elements' compounds, so a missing competing phase is likelier than usual.", "Spin–orbit coupling, left out unless a result names it, is strong in At. In our r²SCAN tests it raised four astatides' formation energies by 0.2 eV per At atom, lowered KAtF₄'s by as much, and narrowed the astatides' gaps by up to 0.9 eV.", "The gap in r²SCAN+rVV10 is typically 20 to 30% too narrow, by our tests.", "With spin–orbit coupling a gap in r²SCAN+rVV10 is usually too narrow, so it needn't be nearer the real one than the gap without."], "caution": "Some of these results are doubtful; see the notes after them.", "values": {"refractive_index_at_long_wavelengths": 1.99, "electronic_permittivity": 3.94, "refractive_index_at_589_nm": 2.05, "refractive_index_at_589_nm_by_polarisation": {"across c": 2.08, "along c": 1.99}, "birefringence_at_long_wavelengths": 0.076, "birefringence_at_589_nm": 0.089, "abbe_number": 22, "onset_of_direct_absorption_at_1_per_μm_eV": 4.24, "onset_above_band_gap_eV": 0.03, "onset_of_direct_absorption_at_10_per_μm_eV": 5.01, "direct_absorption_at_589_nm_per_μm": 0, "efficiency_of_an_ideal_solar_cell_0.5_μm_thick_by_direct_absorption_percent": 0.0}, "structure": {"origin_choice": 2, "cell": {"a": 4.281, "c": 9.205}, "sites": [["Sr", "2c", 0.25, 0.25, 0.1412], ["At", "2c", 0.25, 0.25, 0.67], ["F", "2a", 0.75, 0.25, 0]], "relaxed_in": "r²SCAN+rVV10", "starting_structure": "a guess, made by putting other elements into another crystal's structure, with its cell estimated from like compounds, by learned potentials and a fit to DFT's volumes"}, "ground_state": {"method": "r²SCAN+rVV10", "program": "dft", "energy_above_hull_meV_per_atom": 0, "magnetic_order": "none"}, "notes_on_the_results": {"notes": ["Every transition is moved up by 0.31 eV, which makes the least direct gap 4.21 eV, as in HSE06. That is also its band gap.", "The transition across r²SCAN+rVV10's least direct gap, at Γ, is allowed: its Kane energy 2|p|²/m is 8.18 eV, as a mean over polarisations (12 across c and 0.00 along c). That is summed over the 2 transitions within about 0.03 eV of the lowest.", "Some polarisation reaches 1 per μm at 4.23 eV, and at 4.63 eV all of them do, a spread of 0.40 eV. By axis, it is first reached at 4.23 eV across c and 4.63 eV along c.", "Up to 11 eV, the mean ε₂, smoothed by 0.1 eV, has peaks of 7.3 at 6.5 eV and 7.7 at 7.2 eV.", "Spin–orbit coupling, which is left out, narrows the least direct gap by 0.95 eV, and may move the onsets by as much."]}, "run_times": {"this_property": ["HSE06 single point with band energies (6 atoms, 36 k-points, bands at 2 k-points): 19 s on 16 vCPUs (Intel Xeon).", "r²SCAN+rVV10 single point with independent-particle optics, 2 runs (6 atoms, 100 k-points): 20 s (1 k-point for the optics, 26 empty bands) and 2.5 min (41 empty bands, k·p interpolation between the k-points) on 4 vCPUs (Intel Xeon).", "Together these used 16 vCPU-minutes."]}}